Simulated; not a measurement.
{"formula": "BaAg2SnSe2S2", "space_group": "C2", "property": "relaxed structure and formation energy", "method": {"name": "r²SCAN+rVV10", "program": "dft", "known_error": "On compounds with a large volume per atom in our tests, it missed measured formation enthalpies by 0.06 eV per atom and volumes by 1.7% on average. Its competing phases and elements may have used any of our builds. Put on one zero, their energies agreed within 0.13 meV per atom in nine of ten, but about one magnetic run in fifty ended in another state."}, "notes": ["A learned potential took the relaxation's first steps, and DFT finished it. No distortion of lower symmetry was looked for, except any that an order of spins or orbitals brings, so the crystal may be unstable against one.", "The values with spin–orbit coupling rest on a further run, with no atom moved. All the others leave it out.", "The hull is built from a list of measured and predicted phases of these elements, in the same method. Most of those were relaxed by a learned potential and then loosely by DFT, which in a few left the potential's cell as it was.", "In our tests the cohesive energies of 22 transition metals missed by 0.4 eV per atom on average, and a compound carries its elements' errors in proportion.", "Our list of phases has no other structure of this formula, so none was compared.", "r²SCAN+rVV10 puts Cu's and Ag's filled d levels too high, so such a compound's gap is typically 0.6 to 1.1 eV too narrow, and can close."], "caution": "Some of these results are doubtful; see the notes after them.", "values": {"formation_energy_eV_per_atom": -0.894, "energy_above_hull_meV_per_atom": 4, "cohesive_energy_eV_per_atom": 3.84, "band_gap_eV": 0.54, "gap_is_direct": false, "least_direct_gap_eV": 0.89, "density_g_per_cm3": 5.49, "volume_Å3_per_atom": 26.23, "magnetic_order": "none", "formation_energy_with_spin_orbit_eV_per_atom": -0.891, "band_gap_with_spin_orbit_eV": 0.53, "least_direct_gap_with_spin_orbit_eV": 0.89, "dimensions_of_bonding": 3, "is_polar": true, "nearest_neighbours_Å": {"Sn–S": 2.41, "Ag–S": 2.47, "Sn–Se": 2.53, "Ba–S": 3.31}, "neighbours": {"Ag": "2 S at 2.47 and 2.80 Å, 2 Se at 2.58 and 2.98 Å and 1 Ag at 3.01 Å [AgS₂Se₂, with angles of 89 to 175°]", "Ba": "4 S (2 at 3.31 and 2 at 3.38 Å) and 4 Se at 3.37 Å [BaS₄Se₄ triangular dodecahedron]", "Sn": "2 S at 2.41 Å and 2 Se at 2.53 Å [SnS₂Se₂ tetrahedron, angles 106 to 112°]", "Se": "1 Sn at 2.53 Å, 2 Ag at 2.58 and 2.98 Å and 2 Ba at 3.37 Å", "S": "1 Sn at 2.41 Å, 2 Ag at 2.47 and 2.80 Å and 2 Ba at 3.31 and 3.38 Å"}, "shortest_distances_of_other_pairs_Å": {"Ag–Sn": 3.73, "Ag–Ba": 3.92}, "lowest_mixture_of_other_formulas": [{"formula": "BaAg2SnS4", "space_group": "I222", "share_of_atoms": 0.5, "formation_energy_eV_per_atom": -0.932, "structure_is_from": "the Materials Project"}, {"formula": "BaAg2SnSe4", "space_group": "I222", "share_of_atoms": 0.5, "formation_energy_eV_per_atom": -0.864, "structure_is_from": "the Materials Project"}], "energy_above_that_mixture_meV_per_atom": 4}, "structure": {"cell": {"a": 10.749, "b": 7.295, "c": 7, "beta": 130.13}, "sites": [["Ag", "4c", 0.183, 0, 0.1677], ["Ba", "2a", 0, 0.4966, 0], ["Sn", "2b", 0, 0.0166, 0.5], ["Se", "4c", 0.1719, 0.8072, 0.465], ["S", "4c", 0.1713, 0.2009, 0.8723]], "relaxed_in": "r²SCAN+rVV10", "before_relaxation": {"source": "a calculated one from the Open Quantum Materials Database", "space_group": "C2", "cell": {"a": 10.931, "b": 7.501, "c": 7.021, "beta": 129.39}, "sites": [["Ag", "4c", 0.1833, 0, 0.1691], ["Ba", "2a", 0, 0.4939, 0], ["Sn", "2b", 0, 0.0119, 0.5], ["Se", "4c", 0.1741, 0.8086, 0.4655], ["S", "4c", 0.1703, 0.1922, 0.8716]]}}, "notes_on_the_results": {"notes": ["With a gap as narrow as this crystal's, r²SCAN+rVV10 can put the wrong valley lowest, as it does in Ge.", "Through its 2 Se and 2 S, Ag shares edges with 4 Ba, and corners with 4 Ag (Ag–S/Se–Ag 145 to 147°) and 4 Sn. Through its 4 Se and 4 S, Ba shares edges with 8 Ag and 2 Sn, and corners with 8 Ba and 4 Sn. Through its 2 Se and 2 S, Sn shares edges with 2 Ba, and corners with 8 Ag and 4 Ba.", "The formation energy is relative to fcc Ag, bcc Ba, grey Sn, trigonal Se and orthorhombic S₈.", "No moments survive from a start with parallel spins.", "The band gap is indirect, from the zone-boundary point k = (1, 0, 0) to Γ. The least direct gap lies at the zone-boundary point k = (1, 0, 0). Here k is in the reciprocal axes of the conventional cell."]}, "run_times": {"relaxation_and_ground_state": ["The learned potential PET-MAD, first guess at the structure, which DFT may not use (8 atoms): 9 s on 4 vCPUs (Intel Xeon).", "r²SCAN+rVV10 single point, 4 runs (8 atoms): from 15 s (60 k-points) to 30 s (6×6×6 k-mesh) on 4 vCPUs (AMD EPYC), summing to 95 s.", "r²SCAN+rVV10 relaxation (8 atoms, 100 k-points, 6 steps): 12 s on 16 vCPUs (AMD EPYC).", "r²SCAN+rVV10 single point with band energies (8 atoms, 108 k-points, bands at 185 k-points): 23 s on 16 vCPUs (AMD EPYC).", "r²SCAN+rVV10 single point with band energies (8 atoms, 108 k-points, bands at 10 k-points): 17 s on 4 vCPUs (AMD EPYC).", "r²SCAN+rVV10+SOC single point with band energies (8 atoms, 60 k-points, bands at 11 k-points): 13 s on 16 vCPUs (AMD EPYC).", "Together these used 21 vCPU-minutes."]}}